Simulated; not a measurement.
{"title": "CH₃* + H* → CH₄(g), at facing atoms of two dimer rows (Si–CH₃ and Si–H) on Si(001)-2×1", "sort": "recombinative desorption", "process": "epitaxy on Si from the vapour, or its doping, pretreatment or contamination", "equation": "CH₃* + H* → CH₄(g)", "surface": "Si(001)-2×1: rows of dimers, eight to a cell. It is clean but for the reacting site. The site is facing atoms of two dimer rows (Si and Si), of which the first bears CH₃ and the second H. In the equation, * marks a group on the surface.", "series": [{"series": "recombinative desorption, as the reaction changes (crystal: Si; face: (001)-2×1; cover of the other sites: none; site: facing atoms of two dimer rows)", "what_changes": "the reaction", "here": "CH₃* + H* → CH₄(g), at facing atoms of two dimer rows (Si–CH₃ and Si–H)"}, {"series": "recombinative desorption, as the site changes (reaction: CH₃* + H* → CH₄(g); crystal: Si; face: (001)-2×1; cover of the other sites: none)", "what_changes": "the site", "here": "at facing atoms of two dimer rows (Si–CH₃ and Si–H)"}, {"series": "recombinative desorption, as the crystal changes (reaction: CH₃* + H* → CH₄(g); face: (001)-2×1; cover of the other sites: none; site: facing atoms of two dimer rows)", "what_changes": "the crystal", "here": "Si, at facing atoms of two dimer rows (Si–CH₃ and Si–H)"}, {"series": "recombinative desorption, as the cover of the other sites changes (reaction: CH₃* + H* → CH₄(g); crystal: Si; face: (001)-2×1; at facing atoms of two dimer rows (Si–CH₃ and Si–H))", "what_changes": "the cover of the other sites", "here": "none"}, {"series": "recombinative desorption, as the site's atoms change (reaction: CH₃* + H* → CH₄(g); crystal: Si; face: (001)-2×1; cover of the other sites: none; site: facing atoms of two dimer rows)", "what_changes": "the site's atoms", "here": "at facing atoms of two dimer rows (Si–CH₃ and Si–H)"}], "method": {"slab": "The slab has 7 atomic layers, and was built at the bulk's r²SCAN+rVV10 lattice constants. Its lowest two layers are held, as is the underside's ending of H. The top's reconstruction and cover were chosen, and weren't tested against others. For this record DFT relaxed all but the 64 held atoms of the slab's 149 (Si₁₁₂CH₃₆), in a periodic cell of 15.37 by 15.37 Å at 90° (2.36 nm²) that is 25 Å high.", "dft": "Plane-wave PAW DFT in our DFT code, with a cutoff of 510 eV (around which the plane waves fade out), the single k-point (0.25, 0.25), Gaussian smearing of 0.02 eV and a dipole correction. Each gas is one molecule in a box, at the same cutoff. Structures were converged on r²SCAN+rVV10's own forces, to 0.03 eV/Å unless a doubt says otherwise, by our optimiser, in which a learned potential only chooses the next point. Each energy is then a single point with a search for lower electronic states, magnetic ones included. The values in HSE06-D3(BJ), rev-vdW-DF2 and RPBE are such single points on r²SCAN+rVV10's structures, and not those methods' own minima or saddles. RPBE has no dispersion term, so can put a state that dispersion binds, as it does a large adsorbed molecule, far too high.", "search": "Paths were searched with the potential PET-MAD (PET-MAD-S 1.6, learned from r²SCAN without spin), with D3(BJ) added. From 1 choice of reacting atoms it relaxed 95 poses with the bonds half made, tried to climb from 1 of them to saddles, and drove the bonds from 10 other starts, and found 11 paths, repeats included. One of the lowest paths was then tried in DFT. Each saddle has a negative curvature in DFT, and was followed down on both sides. A lower path, or another reaction altogether, may exist.", "zero_point_terms": "They are harmonic, from the vibrations of 13 atoms at and around the reacting bonds, with all the others held. Each is for r²SCAN+rVV10's own states, and needn't suit a method whose value is between others."}, "known_errors": ["This sort of step missed our check against measurements. Against 6 measured barriers to the desorption of H₂ from Si, Ge and diamond, and of HCl and HBr from Ge, with zero-point terms added and the lowest of our mechanisms for each, r²SCAN+rVV10 was off by 0.33 eV on average (15% of their mean size), and too high in 4. On the same structures the error was 0.34 eV (15%) in HSE06-D3(BJ), 0.43 eV (19%) in rev-vdW-DF2, 0.49 eV (21%) in RPBE. Of 8 differences over 0.3 eV between those cases, r²SCAN+rVV10 had the right sign in 8, and was off by 0.63 eV (39%) on average. Most of the references rest on desorption peaks with an assumed prefactor, and are uncertain by about 15%. The largest misses, on diamond, are each for one mechanism. ", "In 94 random steps of this kind, a second search with two to four times the tries found a path more than 0.1 eV lower, or one with no barrier, in 6, where barriers averaged 1.0 eV. Six slower ones hadn't ended, and neither search can find a mechanism that wasn't among its routes.", "On our structures, mostly of non-metals, VASP's single points repeated 133 of r²SCAN+rVV10's barriers to 0.008 eV on average (1% of their mean size), and 159 reaction energies to 0.012 eV (1%). A finer k-mesh moved such values by under 0.01 eV on average (under 1%), and by 0.17 eV at most.", "Energies are electronic ones, extrapolated to no smearing, with no zero-point, thermal or entropy terms and no spin–orbit coupling. They hold for this slab and coverage, and the slab's size wasn't varied for this case."], "doubts": ["Some of these results are doubtful; see the notes after them."], "reacting_bonds": {"site_and_mechanism": "the two groups join and leave", "bonds_to_form": ["C146–H145"], "bonds_to_break": ["Si11–C146", "Si10–H145"]}, "outcome": "One saddle was found on the path.", "values": [{"quantity": "barrier", "definition": "The energy of the saddle less that of the surface before the step.", "eV": {"r²SCAN+rVV10": 2.85, "HSE06-D3(BJ)": 2.94, "rev-vdW-DF2": 2.62, "RPBE": 2.81}, "agreement": "The slab's 3 methods with dispersion span 0.32 eV, or 11% of r²SCAN+rVV10's value.", "zero_point_term_to_add_eV": {"r²SCAN+rVV10": -0.09}}, {"quantity": "reverse barrier", "definition": "The energy of the saddle less that of the path's end.", "eV": {"r²SCAN+rVV10": 1.19, "HSE06-D3(BJ)": 1.4, "rev-vdW-DF2": 1.27, "RPBE": 1.5}, "agreement": "The slab's 3 methods with dispersion span 0.21 eV, or 18% of r²SCAN+rVV10's value.", "zero_point_term_to_add_eV": {"r²SCAN+rVV10": -0.1}}, {"quantity": "reaction energy", "definition": "The energy of the products apart less that of the surface before the step. It's negative where the step releases energy. The surface after is the lowest of 3 relaxed forms.", "eV": {"r²SCAN+rVV10": 1.7, "HSE06-D3(BJ)": 1.58, "rev-vdW-DF2": 1.26, "RPBE": 0.91}, "agreement": "The slab's 3 methods with dispersion agree on the sign, and span 0.44 eV, or 26% of r²SCAN+rVV10's value. RPBE, without dispersion, has the same sign as r²SCAN+rVV10.", "zero_point_term_to_add_eV": {"r²SCAN+rVV10": 0.0}}, {"quantity": "reaction energy before anything leaves", "definition": "The energy of the path's end less that of the surface before the step.", "eV": {"r²SCAN+rVV10": 1.65, "HSE06-D3(BJ)": 1.54}, "zero_point_term_to_add_eV": {"r²SCAN+rVV10": 0.01}}, {"quantity": "desorption energy of what leaves", "definition": "The energy of the products apart less that of the path's end. It includes the surface's relaxation afterwards, and no barrier to it was searched for.", "eV": {"r²SCAN+rVV10": 0.05, "HSE06-D3(BJ)": 0.04, "rev-vdW-DF2": -0.1, "RPBE": -0.4}, "agreement": "The slab's 3 methods with dispersion disagree on the sign, and span 0.15 eV. RPBE, without dispersion, has the opposite sign to r²SCAN+rVV10.", "zero_point_term_to_add_eV": {"r²SCAN+rVV10": -0.01}}], "rate_constants": {"about": "log₁₀ of rates in s⁻¹ over one saddle at one site, by harmonic transition-state theory. Each takes its method's energies, and r²SCAN+rVV10's quantum vibrations of the atoms that the zero-point terms cover, with those under 50 cm⁻¹ raised to that. The spread is that of the methods with dispersion. It isn't the whole error, since tunnelling, other paths, anharmonic motion and the other atoms' entropy are left out. None is given where a barrier is too low for the theory, or from a molecule that the method binds by under 3kT. They haven't been checked against measurements, and aren't rates of growth or etching.", "tables": [{"of": "From the surface before the step over the saddle.", "rates": [{"celsius": 400, "log10_per_second": {"r²SCAN+rVV10": -7.6, "HSE06-D3(BJ)": -8.3, "rev-vdW-DF2": -5.9, "RPBE": -7.3}, "spread_in_decades": 2.4}, {"celsius": 600, "log10_per_second": {"r²SCAN+rVV10": -2.8, "HSE06-D3(BJ)": -3.3, "rev-vdW-DF2": -1.5, "RPBE": -2.5}, "spread_in_decades": 1.8}, {"celsius": 800, "log10_per_second": {"r²SCAN+rVV10": 0.2, "HSE06-D3(BJ)": -0.2, "rev-vdW-DF2": 1.3, "RPBE": 0.4}, "spread_in_decades": 1.5}, {"celsius": 1000, "log10_per_second": {"r²SCAN+rVV10": 2.3, "HSE06-D3(BJ)": 1.9, "rev-vdW-DF2": 3.2, "RPBE": 2.5}, "spread_in_decades": 1.3}]}]}, "notes": ["HSE06-D3(BJ)'s values are less sure, since the program warned of the surface before the step, the saddle, the path's end and the surface after the step (dispersion reference change)."], "states": {"about": "All of these are r²SCAN+rVV10's, unless a key names another method. An atom's number is its place in the cell, and a bonded neighbour is any atom within about 1.3 times the sum of the covalent radii, which at a saddle can be a mere contact. Energies count from the surface before the step, with any arriving gas far away. An imaginary wavenumber is from DFT's curvature along a direction that the optimiser's model gave, so its size is a lower limit. Stiff vibrations are the harmonic ones above 1300 cm⁻¹, of the atoms around the reacting bonds alone. Bader's charges are left out where their basins were doubtful, and on a slab with covalent bonds between like atoms, where their signs can mislead. Löwdin's are on another scale, and are too positive by the electrons that their orbitals miss, as their mean shows. Atoms' moments are Hirshfeld's. A slab's gap and edges are those of the whole thin slab at its k-points, surface states and underside included, so they aren't the material's own. Those points omit Γ, so they can overstate even the slab's gap, and serve only to compare states. Where a molecule has no bound empty level, its LUMO is a state of its box. The dipole is the whole cell's, and is positive where its positive end is on top.", "in_order": [{"state": "the surface before the step", "is": "a minimum", "energy_eV": 0.0, "lengths_Å": {"C146–H145": 4.04, "Si11–C146": 1.88, "Si10–H145": 1.49}, "stiff_vibrations_per_cm": [1440, 1441, 2163, 3016, 3101, 3113], "bonded_neighbours_Å": {"Si10": "H145 1.49, Si26 2.36, Si22 2.36, Si9 2.39", "Si11": "C146 1.88, Si23 2.36, Si27 2.36, Si12 2.41", "H145": "Si10 1.49", "C146": "H148 1.09, H149 1.09, H147 1.09, Si11 1.88"}, "loewdin_charges_e": {"Si10": 0.18, "Si11": 0.38, "H145": -0.04, "C146": -0.72, "mean of all atoms": 0.04}, "moments_muB": {"cell": 0.0, "Si9": 0.58, "Si12": -0.57}, "gap_eV": {"r²SCAN+rVV10": 0.61, "HSE06-D3(BJ)": 0.96}, "band_edges_from_the_vacuum_eV": {"r²SCAN+rVV10": {"highest_filled": -5.1, "lowest_empty": -4.49}, "HSE06-D3(BJ)": {"highest_filled": -5.25, "lowest_empty": -4.29}}, "dipole_e_Å": -0.1}, {"state": "the path's start", "is": "a minimum", "energy_eV": 0.0, "lengths_Å": {"C146–H145": 3.97, "Si11–C146": 1.88, "Si10–H145": 1.49}}, {"state": "the saddle", "is": "a saddle", "energy_eV": 2.85, "lengths_Å": {"C146–H145": 1.38, "Si11–C146": 2.52, "Si10–H145": 1.8}, "angles_deg": {"Si11–C146–H145": 155, "Si10–H145–C146": 141}, "imaginary_wavenumber_per_cm": 1099, "stiff_vibrations_per_cm": [1333, 1349, 1389, 3054, 3229, 3246], "bonded_neighbours_Å": {"Si10": "H145 1.80, Si22 2.36, Si26 2.36, Si9 2.41", "Si11": "Si27 2.35, Si23 2.35, Si12 2.42", "H145": "C146 1.38, Si10 1.80", "C146": "H147 1.08, H148 1.08, H149 1.08, H145 1.38"}, "loewdin_charges_e": {"Si10": 0.07, "Si11": 0.12, "H145": 0.09, "C146": -0.57, "mean of all atoms": 0.04}, "moments_muB": {"cell": 0.0, "Si9": -0.59, "Si12": 0.58, "Si11": 0.13}, "gap_eV": {"r²SCAN+rVV10": 0.55, "HSE06-D3(BJ)": 0.87}, "dipole_e_Å": -0.08}, {"state": "the path's end", "is": "a minimum", "energy_eV": 1.65, "lengths_Å": {"C146–H145": 1.09, "Si11–C146": 3.4, "Si10–H145": 4.18}, "bonded_neighbours_Å": {"Si10": "Si9 2.31, Si22 2.34, Si26 2.34", "Si11": "Si27 2.33, Si23 2.33, Si12 2.34", "H145": "C146 1.09", "C146": "H145 1.09, H149 1.09, H148 1.09, H147 1.09"}, "loewdin_charges_e": {"Si10": 0.03, "Si11": 0.25, "H145": 0.22, "C146": -0.64, "mean of all atoms": 0.04}, "moments_muB": {"cell": 0.0, "Si9": -0.45, "Si10": 0.44}, "gap_eV": {"r²SCAN+rVV10": 0.47, "HSE06-D3(BJ)": 0.8}, "dipole_e_Å": -0.23}, {"state": "the surface after the step", "is": "a minimum", "bonded_neighbours_Å": {"Si10": "Si9 2.34, Si26 2.39, Si22 2.39", "Si11": "Si27 2.33, Si23 2.33, Si12 2.34"}, "loewdin_charges_e": {"Si10": -0.12, "Si11": 0.24, "mean of all atoms": 0.04}, "gap_eV": {"r²SCAN+rVV10": 0.58, "HSE06-D3(BJ)": 0.96}, "band_edges_from_the_vacuum_eV": {"r²SCAN+rVV10": {"highest_filled": -5.35, "lowest_empty": -4.76}, "HSE06-D3(BJ)": {"highest_filled": -5.51, "lowest_empty": -4.55}}, "dipole_e_Å": -0.33}, {"state": "the leaving gas", "is": "a molecule of CH₄", "lengths_Å": {"C146–H145": 1.09}, "bonded_neighbours_Å": {"H145": "C146 1.09", "C146": "H149 1.09, H147 1.09, H148 1.09, H145 1.09"}, "loewdin_charges_e": {"H145": 0.21, "C146": -0.65, "mean of all atoms": 0.04}, "homo_lumo_gap_eV": {"r²SCAN+rVV10": 9.74, "HSE06-D3(BJ)": 10.18}}]}, "structures": {"about": "Positions in Å of the reacting groups and the atoms that hold them, with the vacuum along +z. The slab is periodic in its plane, so two bonded atoms may be printed a cell apart. The minima and saddles are r²SCAN+rVV10's.", "the path's start": "Si9 0.68 7.69 14.90; Si10 3.06 7.69 14.99; Si11 8.28 7.69 15.01; Si12 10.69 7.69 14.95; Si22 3.75 5.80 13.75; Si23 7.80 5.72 13.80; Si26 3.74 9.58 13.75; Si27 7.80 9.65 13.80; H145 3.63 7.69 16.37; C146 7.58 7.69 16.76; H147 6.49 7.69 16.71; H148 7.90 6.80 17.31; H149 7.90 8.57 17.31", "the saddle": "Si9 0.73 7.69 14.95; Si10 3.14 7.69 15.04; Si11 8.20 7.69 14.92; Si12 10.63 7.69 15.00; Si22 3.74 5.81 13.74; Si23 7.80 5.69 13.75; Si26 3.74 9.57 13.74; Si27 7.80 9.68 13.75; H145 4.58 7.69 16.12; C146 5.96 7.69 16.07; H147 5.92 7.68 14.99; H148 6.17 6.75 16.58; H149 6.17 8.62 16.57", "the path's end": "Si9 0.70 7.69 14.81; Si10 3.01 7.69 14.89; Si11 8.68 7.69 14.53; Si12 10.90 7.69 15.26; Si22 3.75 5.78 13.77; Si23 7.80 5.66 13.79; Si26 3.75 9.60 13.77; Si27 7.80 9.72 13.80; H145 5.82 7.73 17.99; C146 6.52 7.70 17.16; H147 6.00 8.00 16.25; H148 6.91 6.69 17.05; H149 7.34 8.40 17.36"}, "notes_on_the_results": {"doubts": ["A further relaxation, which began with an unpaired electron on each lone dangling bond, lowered the surface before the step by 0.37 eV in r²SCAN+rVV10, and the values use that form. The way to it wasn't calculated, and any other state with two such bonds may be too high by about as much.", "In at least one state a bare dimer is flat, with opposed spins, where the clean face's are buckled. "]}, "run_times": ["relaxations with the learned potential PET-MAD and D3(BJ) (149 atoms): 63 s on 8 vCPUs (Intel Xeon).", "r²SCAN+rVV10 relaxation in our DFT code, with the learned potential PET-MAD choosing the steps, 8 runs (144 to 151 atoms): 52 to 585 s each on 16 vCPUs (AMD EPYC, Intel Xeon).", "r²SCAN+rVV10 single point in our DFT code, with a search for lower electronic states, 11 runs (144 to 149 atoms): 122 to 823 s each on 16 vCPUs (AMD EPYC, Intel Xeon).", "search for the step's paths with the learned potential PET-MAD and D3(BJ) (149 atoms): 983 s on 16 vCPUs (AMD EPYC).", "r²SCAN+rVV10 search for saddles and their ends in our DFT code, with the learned potential PET-MAD choosing the steps (149 atoms): 2,736 s on 16 vCPUs (Intel Xeon).", "r²SCAN+rVV10 relaxation of a molecule in our DFT code, with the learned potential PET-MAD choosing the steps (5 atoms): 14 s on 8 vCPUs (AMD EPYC).", "r²SCAN+rVV10 single point of a molecule in our DFT code, with a search for lower electronic states (5 atoms): 15 s on 8 vCPUs (AMD EPYC).", "rev-vdW-DF2 single point of a molecule in our DFT code, with a search for lower electronic states (5 atoms): 17 s on 8 vCPUs (AMD EPYC).", "RPBE single point of a molecule in our DFT code, with a search for lower electronic states (5 atoms): 9 s on 8 vCPUs (AMD EPYC).", "HSE06-D3(BJ) single point of a molecule in our DFT code, with a search for lower electronic states (5 atoms): 19 s on 8 vCPUs (AMD EPYC).", "rev-vdW-DF2 single point in our DFT code, with a search for lower electronic states (149 atoms): 131 s on 16 vCPUs (AMD EPYC).", "RPBE single point in our DFT code, with a search for lower electronic states (149 atoms): 880 s on 16 vCPUs (Intel Xeon).", "HSE06-D3(BJ) single point in our DFT code, with a search for lower electronic states (149 atoms): 1,036 s on 16 vCPUs (AMD EPYC).", "rev-vdW-DF2 single points on 3 structures in our DFT code, with a search for lower electronic states (149 atoms): 1,077 s on 16 vCPUs (Intel Xeon).", "RPBE single points on 3 structures in our DFT code, with a search for lower electronic states (149 atoms): 245 s on 16 vCPUs (AMD EPYC).", "HSE06-D3(BJ) single points on 3 structures in our DFT code, with a search for lower electronic states (149 atoms): 6,826 s on 16 vCPUs (Intel Xeon).", "r²SCAN+rVV10 force constants by finite differences in our DFT code, 4 runs (144 to 149 atoms): 828 to 17,786 s each on 16 vCPUs (AMD EPYC, Intel Xeon).", "r²SCAN+rVV10 force constants by finite differences in our DFT code (5 atoms): 91 s on 8 vCPUs (AMD EPYC)."]}